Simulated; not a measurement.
{"material": "amorphous Ge₉In₇Te₇₂S₁₂", "nominal_atomic_percent": {"Ge": 9.0, "In": 7.0, "S": 12.0, "Te": 72.0}, "how_its_cells_were_made": "A learned potential (a NEP) cooled 6 melts of about 100 atoms (starting temperature 1200 K) at 0.7 K/ps, under 0.3 GPa, and another, PET-MAD, annealed them. VASP, in r²SCAN+rVV10 without spin, then relaxed each glass's atoms and volume at 0 K. The melts were cooled under a load, which was chosen to bring six trial glasses near their measured densities. So fast a quench leaves more disorder than a real glass has, and the composition may really crystallise or unmix.", "cell": "Number 5 of 6. One cell's values scatter about the glass's.", "atoms_in_the_cell": {"Ge": 9, "In": 6, "S": 12, "Te": 71}, "structure": {"method": "A learned potential's quench, last relaxed in r²SCAN+rVV10 by our DFT code.", "cubic_cell_side_angstrom": 14.989, "positions_angstrom": {"Ge": [[10.16, 9.23, 6.6], [13.62, 2.42, 11.99], [7.83, 7.47, 7.8], [5.57, 10.73, 13.65], [5.96, 5.52, 9.19], [12.46, 7.84, 13.11], [5.77, 2.59, 13.83], [2.55, 12.18, 14.54], [2.51, 3.71, 5.35]], "In": [[12.99, 5.68, 10.3], [6.82, 2.16, 10.94], [6.98, 13.9, 0.3], [14.34, 2.79, 7.61], [8.16, 13.16, 11.72], [1.76, 5.45, 8.79]], "S": [[5.15, 1.03, 12.4], [3.09, 5.36, 6.69], [5.76, 6.79, 7.34], [14.34, 5.23, 8.18], [14.23, 6.82, 12.15], [11.97, 3.54, 11.0], [6.02, 12.94, 13.17], [6.91, 4.08, 12.6], [8.14, 9.63, 7.89], [3.33, 10.54, 13.23], [8.09, 6.16, 9.64], [9.35, 6.97, 6.28]], "Te": [[3.52, 6.14, 2.48], [0.11, 11.77, 0.24], [5.65, 3.02, 8.55], [12.16, 7.4, 0.74], [0.77, 7.96, 5.07], [0.87, 4.76, 3.5], [11.52, 2.16, 1.31], [4.79, 3.01, 4.23], [0.44, 1.71, 10.23], [2.73, 7.86, 9.92], [4.25, 12.7, 1.46], [8.99, 14.89, 3.83], [12.6, 0.18, 12.81], [10.03, 3.45, 8.37], [10.88, 12.25, 8.91], [12.7, 14.34, 9.07], [3.47, 8.6, 3.78], [3.18, 7.32, 14.99], [10.87, 5.15, 14.69], [13.73, 8.93, 8.38], [9.57, 10.47, 14.34], [2.4, 11.6, 8.46], [8.02, 3.16, 6.51], [6.81, 5.45, 1.1], [1.86, 14.32, 13.17], [5.38, 11.39, 5.41], [11.44, 7.83, 9.47], [10.16, 6.76, 12.48], [12.14, 12.5, 5.13], [4.19, 9.79, 7.58], [4.15, 0.5, 3.32], [14.29, 1.82, 0.85], [14.22, 14.28, 6.01], [6.29, 8.54, 4.17], [0.27, 12.98, 11.07], [7.65, 5.66, 3.68], [11.74, 1.45, 7.36], [11.76, 5.27, 5.03], [9.75, 13.26, 6.5], [2.13, 12.12, 4.14], [9.45, 8.94, 3.91], [1.73, 1.6, 6.63], [7.29, 1.66, 0.76], [0.02, 10.26, 11.37], [0.54, 10.68, 5.9], [3.6, 3.6, 14.91], [4.66, 14.01, 6.17], [12.54, 10.44, 12.73], [7.69, 12.46, 2.71], [2.78, 1.13, 0.77], [9.09, 0.6, 10.64], [4.43, 6.13, 11.3], [0.38, 7.43, 0.34], [10.15, 11.12, 2.39], [9.59, 3.49, 4.02], [10.29, 1.39, 13.7], [0.07, 13.91, 3.33], [6.36, 12.4, 9.34], [12.97, 8.03, 5.79], [6.95, 14.65, 7.74], [6.36, 9.5, 11.44], [13.61, 3.27, 4.66], [14.65, 3.79, 14.01], [0.16, 9.62, 2.0], [6.1, 9.79, 1.19], [8.99, 10.37, 11.52], [2.43, 3.72, 10.89], [7.86, 7.83, 0.16], [9.8, 13.34, 14.26], [11.63, 14.59, 3.06], [3.92, 13.13, 10.34]]}}, "density": {"method": "The volume that VASP's r²SCAN+rVV10 gave after the learned potential's quench.", "known_error": "It was about 4% under the measured density in 32 chalcogenide glasses and films.", "g_per_cm3": 5.32}, "thermal_conductivity": {"method": "Calculated by the harmonic theory of Allen and Feldman, in r²SCAN+rVV10 without spin, by our plane-wave PAW DFT code. That relaxed the cell's atoms again at its volume, to 0.003 eV/Å, and found its force constants by perturbation theory, at 300 eV and Γ. They were interpolated to 4×4×4 wavevectors. The long-ranged forces of the Born charges are left out in this cell, where the filled and empty levels at that k-point, which may be a defect's, lie within 0.5 eV, and the levels there are smeared by 0.05 eV. A mode's diffusivity sums its couplings to the others by the heat flux, and we gave that sum's delta function a Gaussian's standard deviation of 0.3 meV, which is four spacings of the lower half of the modes. The modes have Bose–Einstein statistics, and the structure is frozen at every temperature. Anharmonicity, the long free paths of sound waves, any electrons' heat and a film's interfaces are left out.", "known_error": "It usually reads low, and it failed its check on changes. For about 35 chalcogenide glasses and films at room temperature, it gave a median of about 0.75 of the measured value, and 0.6 to 1.15 for eight in ten. Most bulk selenides read about 0.7, as did Ge₂Sb₂Te₅, the best-measured film, while one laboratory's films and two Te-rich glasses mostly read high. It followed the changes among bulk Ge–Ga–Se glasses, but among like tellurides it did worse than assuming none. Other temperatures are unchecked, and many such glasses soften or crystallise below 600 K.", "cautions": ["Some of these results are doubtful; see the notes after them."], "at_300_k_w_per_m_k": 0.139, "along_x_y_and_z_at_300_k_w_per_m_k": [0.159, 0.124, 0.135], "by_temperature_w_per_m_k": {"100 K": 0.132, "150 K": 0.137, "200 K": 0.138, "250 K": 0.139, "300 K": 0.139, "400 K": 0.14, "500 K": 0.14, "600 K": 0.14}, "notes_on_the_results": {"cautions": ["In this cell, some interpolated modes away from Γ are imaginary, and are left out.", "In this cell, halving or doubling the Gaussian changes the value at 300 K by 12%.", "In this cell, halving or doubling the Gaussian changes the value at 100 K by 13%."]}}, "run_times": ["r²SCAN+rVV10 relaxation, perturbation theory and Allen–Feldman sums in our DFT code (98 atoms): 1,031 s on 16 vCPUs (AMD EPYC)."]}